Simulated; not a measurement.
{"formula": "InP", "space_group": "F-43m", "property": "point defect", "of": {"defect": "interstitial F"}, "method": {"name": "r²SCAN+rVV10 supercell at one k-point, searched from several starting structures in PBEsol, corrected for its size, and set against HSE06's band edges, with the energies of the states that are stable or nearly so from a larger supercell of 128 atoms", "program": "VASP 6.6.1, with our DFT code for the band edges and the permittivity, and pydefect 0.10.1 for the correction", "known_error": "This sort of defect wasn't checked systematically, but donors' levels deeper than 0.1 eV were 0.4 eV from measured ones on average, and anion vacancies' 0.6 eV; formation energies were 0.5 eV off for Schottky and Frenkel pairs, nearly all in halides, and a like calculation of neutral oxygen vacancies was 0.8 eV off; those tests had no larger supercell."}, "notes": ["Charges from +1 to −1 were calculated, in a supercell of 54 atoms whose images lie 12.5 Å apart. There, at one mean-value k-point, away from Γ, VASP relaxed eleven defect structures with PBEsol, and then, with r²SCAN+rVV10, the best at each charge that the defect held. A relaxation stops, often at its first step in the second functional, once it is predicted to gain under 4 meV more in the first or 8 meV in the second, and that gain is counted. One that runs out of steps may have up to 50 meV left. The size correction (after Kumagai and Oba) uses a static permittivity of 12.5.", "F₂ is taken as no richer than at 1000 K and 1 bar, and all else is at 0 K."], "caution": "Some of these results are doubtful; see the notes after them.", "structure": {"cell": {"a": 5.886}, "sites": [["In", "4a", 0, 0, 0], ["P", "4c", 0.25, 0.25, 0.25]], "relaxed_in": "r²SCAN+rVV10", "starting_structure": "a measured one from the Crystallography Open Database"}, "values": {"host_band_gap_eV": 1.42, "stable_charges": [1, -1], "further_charges_may_be_stable": true, "transition_levels": [{"charges": "+1/-1", "above_valence_band_eV": 0.1, "below_conduction_band_eV": 1.31}], "formation_energy_with_fermi_level_at_valence_band_top_eV": {"+1": 1.42, "-1": 1.62}, "formation_energy_with_fermi_level_in_mid_gap_eV": 0.91, "growth_for_these_energies": {"favours_the_defect": "most", "chemical_potentials_from_elements_at_0_K_eV": {"F": -3.54}, "in_equilibrium_with": ["elemental P", "solid InF₃ from the Materials Project"]}}, "ground_state": {"method": "r²SCAN+rVV10", "program": "our DFT code", "energy_above_hull_meV_per_atom": 0, "magnetic_order": "none"}, "notes_on_the_results": {"notes": ["Aligned by the mean electrostatic potential, HSE06's valence-band top lies 0.23 eV below r²SCAN+rVV10's, and its conduction-band bottom 0.12 eV above r²SCAN+rVV10's, whose gap is 1.07 eV with the supercell's settings. Unless it is said below, a deep level stays put while those edges move, so its depth changes by that edge's shift.", "With r²SCAN+rVV10, VASP also relaxed the states that are stable or nearly so in a larger supercell, of 128 atoms whose images lie 16.6 Å apart, and corrected them likewise. That changed their energies by −0.16 eV at +1 and −0.02 eV at −1. The results include those changes, while the structures and any other state's energy are the first cell's. Counting from the valence-band top, the first cell alone gave (+1/0) at 0.01 eV; (0/−1) shallow, about 0.045 eV from the valence-band top by a hydrogen-like model.", "The level (+1/−1) takes more than one electron at once, but there the charge 0 lies 0.06 eV higher by a hydrogen-like estimate, so near that a negative U isn't shown.", "At a charge of −1, it has 4 In at 2.39 to 2.43 Å. At a charge of +1, it has 1 P at 1.72 Å.", "From its element at 0 K, whatever else that would form, it costs 3.54 eV less.", "The level (+1/−1) lies so near the valence-band top that the charge +1 may not be stable. Only its likeliest places were calculated, so a lower one may have been missed. Only the nearest neighbours are listed, so longer bonds may be left out.", "The functionals r²SCAN+rVV10, HSE06 and DD-RSH-CAM agree that this defect can turn positive (a donor level) or negative (an acceptor level), and that it is stable at a charge of +1 and −1. A level counts here however deep it is, and needn't dope the crystal. Further charges may be stable in r²SCAN+rVV10. The one level that can be compared is (+1/−1): r²SCAN+rVV10, HSE06 and DD-RSH-CAM put it 7%, 23% and 26% of the way up their gaps, and differ by 19% of the gap. These results aren't independent: each hybrid starts from r²SCAN+rVV10's structures and spins and tries no other charge, and r²SCAN+rVV10 takes HSE06's band edges.", "Across a series of dopants between the atoms in this crystal, r²SCAN+rVV10, HSE06 and DD-RSH-CAM agree on the trend of the levels that all three give as values. Among 13 dopants, 31 pairs of those levels have the same charges and lie at least 5% of the gap apart in some functional, and all three put 31 of these pairs in the same order. That leaves out any level that one of them doesn't settle, on which they may agree less. On whether a dopant can turn positive, negative, both or neither anywhere in the gap, they agree for 12 of the 13 whose stable charges all three give.", "The remaining notes are on the crystal's structure and ground state.", "At its size, the gap in r²SCAN+rVV10 is typically 20 to 40% too narrow, by our tests, and can be under half the real one."]}, "run_times": {"this_property": ["Our DFT code, r²SCAN single point, 2 runs (2 atoms): 2 s (6×6×6 k-mesh) and 3 s (9×9×9 k-mesh) on 4 vCPUs (Intel Xeon).", "Our DFT code, r²SCAN single point with band energies, 3 runs (2 atoms): from 4 s (7×7×7 k-mesh, bands at 4 k-points) to 7 s (6×6×6 k-mesh, bands at 45 k-points) on 4 vCPUs, summing to 17 s.", "Our DFT code, HSE06 single point with band energies (2 atoms, 7×7×7 k-mesh, bands at 2 k-points): 11 s on 16 vCPUs (AMD EPYC).", "Our DFT code, r²SCAN DFPT Γ-point phonons, permittivity and Born charges with their ground state (2 atoms, 432 k-points, 2,000-point k-mesh for the density and further k-points of its own for the field's response): 14 s on 4 vCPUs (AMD EPYC).", "pydefect, finite-size charge corrections, 13 runs: 2 to 4 s each on 4 vCPUs (Intel Xeon), summing to 29 s.", "Its runs, timed or not, include those on the perfect crystal, and any on an element, but not those behind its hull of competing phases."]}}